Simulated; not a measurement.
{"formula": "YPtIn", "space_group": "P-62m", "property": "phonon spectrum", "method": {"name": "harmonic phonons by finite displacements in r²SCAN", "program": "The DFT code for the forces and phonopy 4.13 for the interpolation, with our own scripts for the force constants and sums", "known_error": "In our tests on crystals that r²SCAN makes metals without moments, the entropy at 298 K was typically 2% from the measured one and at worst 13% too low (13 crystals), the highest optical frequency at Γ, without any longitudinal shift, typically 4% and at worst 14% (14), and the zone's boundary wasn't tested."}, "notes": ["The force constants are from frozen waves at 6 distinct wavevectors, on a superlattice that is at least 15 Å across.", "The electrons are smeared by 0.15 eV, which weakens any anomaly that comes from the Fermi surface.", "The sums over the modes are given whether or not the crystal survives to each temperature, and leave out anharmonicity, thermal expansion and the electrons' part.", "The k-points can move a metal's low modes far: in our tests a denser mesh raised one by half in one metal, and made a large imaginary one real in another.", "An instability that the Fermi surface causes between the calculated wavevectors could be missed, as could a weak one to a uniform strain.", "The Debye temperature is that of a Debye spectrum with the same mean frequency, and can lie far from the usual one, which rests on the sound waves.", "The dispersion's lines are in the reciprocal axes of the conventional cell, and run from Γ up to the wave that doubles the primitive cell. A point with * is interpolated, which is least sure for the lowest branches, and can make a real mode imaginary.", "The values leave out spin–orbit coupling."], "caution": "The crystal's structure or ground state is in some doubt; see the notes after the results.", "structure": {"cell": {"a": 7.642, "c": 3.858}, "sites": [["Y", "3f", 0.4067, 0, 0], ["Pt", "1a", 0, 0, 0], ["Pt", "2d", "1/3", "2/3", 0.5], ["In", "3g", 0.7404, 0, 0.5]], "relaxed_in": "r²SCAN", "starting_structure": "a calculated one from the Materials Project"}, "values": {"has_imaginary_modes": false, "highest_frequency_cm-1": 185, "optical_frequencies_at_gamma_cm-1": [72, 72, 82, 84, 90, 90, 93, 105, 112, 112, 112, 112, 117, 117, 128, 128, 130, 147, 147, 163, 164, 164, 174, 177], "frequencies_at_zone_boundary_cm-1": {"M": [46, 46, 53, 61, 72, 82, 82, 84, 88, 89, 104, 105, 106, 107, 113, 120, 124, 133, 134, 137, 143, 148, 151, 157, 159, 170, 172], "L": [49, 51, 65, 67, 74, 79, 82, 84, 87, 91, 102, 106, 112, 114, 119, 122, 125, 128, 130, 135, 150, 153, 163, 167, 169, 169, 185], "A": [57, 57, 58, 74, 76, 76, 86, 87, 87, 106, 106, 108, 108, 112, 112, 120, 130, 130, 130, 130, 138, 142, 173, 173, 173, 173, 176]}, "dispersion_cm-1": {"(ζ, 0, 0)": {"ζ = 0": [0, 0, 0, 72, 72, 82, 84, 90, 90, 93, 105, 111, 111, 112, 112, 117, 117, 128, 128, 130, 147, 147, 163, 164, 164, 174, 177], "ζ = 1/4*": [23, 29, 49, 66, 71, 78, 82, 88, 90, 93, 104, 107, 108, 109, 111, 121, 125, 125, 133, 138, 141, 144, 161, 161, 165, 167, 175], "ζ = 1/2": [46, 46, 53, 61, 72, 82, 82, 84, 88, 89, 104, 105, 106, 107, 113, 120, 124, 133, 134, 137, 143, 148, 151, 157, 159, 170, 172]}, "(ζ, ζ, 0)": {"ζ = 0": [0, 0, 0, 72, 72, 82, 84, 90, 90, 93, 105, 111, 111, 112, 112, 117, 117, 128, 128, 130, 147, 147, 163, 164, 164, 174, 177], "ζ = 1/3*": [53, 53, 59, 61, 67, 67, 84, 84, 91, 96, 99, 99, 106, 106, 122, 123, 123, 124, 141, 141, 143, 144, 144, 157, 161, 170, 170], "ζ = 1/2": [46, 46, 53, 61, 72, 82, 82, 84, 88, 89, 104, 105, 106, 107, 113, 120, 124, 133, 134, 137, 143, 148, 151, 157, 159, 170, 172]}, "(0, 0, ζ)": {"ζ = 0": [0, 0, 0, 72, 72, 82, 84, 90, 90, 93, 105, 111, 111, 112, 112, 117, 117, 128, 128, 130, 147, 147, 163, 164, 164, 174, 177], "ζ = 1/4": [47, 47, 64, 72, 72, 75, 81, 89, 89, 100, 100, 101, 106, 107, 107, 118, 118, 135, 136, 136, 158, 159, 161, 161, 167, 167, 176], "ζ = 1/2": [57, 57, 58, 74, 76, 76, 86, 87, 87, 106, 106, 108, 108, 112, 112, 120, 130, 130, 130, 130, 138, 142, 173, 173, 173, 173, 176]}}, "density_of_states": {"bin_width_cm-1": 10, "percent_of_modes": [0, 0, 0, 1, 3, 5, 5, 8, 8, 7, 11, 8, 9, 8, 5, 7, 9, 5, 1]}, "mean_frequency_cm-1": 113, "mean_frequency_by_element_cm-1": {"Y": 128, "Pt": 88, "In": 122}, "debye_temperature_of_the_mean_frequency_K": 216, "widest_gap_cm-1": 0, "zero_point_energy_meV_per_atom": 20.9, "vibrational_free_energy_meV_per_atom": {"50 K": 20, "100 K": 14, "200 K": -13, "298 K": -51, "600 K": -213, "1000 K": -488}, "vibrational_entropy_J_per_K_mol_atoms": {"50 K": 6.2, "100 K": 17.4, "200 K": 32.6, "298 K": 42.2, "600 K": 59.4, "1000 K": 72.1}, "isochoric_heat_capacity_J_per_K_mol_atoms": {"50 K": 11.7, "100 K": 19.9, "200 K": 23.5, "298 K": 24.3, "600 K": 24.8, "1000 K": 24.9}, "isochoric_specific_heat_at_298_K_J_per_g_K": 0.183, "mean_on_site_force_constant_N_per_m": {"Y": 91, "Pt": 99, "In": 110}, "rms_displacement_along_one_axis_at_298_K_Å": {"Y": 0.087, "Pt": 0.086, "In": 0.086}, "rms_displacement_along_one_axis_at_0_K_Å": {"Y": 0.04, "Pt": 0.033, "In": 0.037}, "rms_displacement_by_axis_at_298_K_Å": {"Y": {"c": 0.083, "perpendicular to c": 0.089}, "Pt": {"c": 0.087, "perpendicular to c": 0.085}, "In": {"c": 0.092, "perpendicular to c": 0.083}}}, "ground_state": {"method": "r²SCAN", "program": "dft", "energy_above_hull_meV_per_atom": 0, "magnetic_order": "none"}, "notes_on_the_results": {"notes": ["The zone's boundary is listed only where a wave doubles the cell. The softest mode there has 52% of its kinetic energy on Pt, 26% on In and 22% on Y, and moves the atoms mostly perpendicular to c.", "The spectrum has no gap wider than 6 cm⁻¹.", "The remaining notes are on the crystal's structure and ground state.", "Learned potentials relaxed some other structures of this formula and put them higher, and DFT didn't calculate them, so one may still be lower."]}, "run_times": {"this_property": ["r²SCAN single point (9 atoms, 768 k-points): 35 s on 4 vCPUs (AMD EPYC).", "r²SCAN single point, 39 runs: from 34 s (9 atoms, 768 k-points) to 4.6 min (36 atoms, 192 k-points) on 16 vCPUs, summing to 69 min.", "phonopy, phonon spectrum and thermal properties from given force constants (9 atoms): 2 s on 4 vCPUs (AMD EPYC).", "phonopy, phonon density of states from given force constants (9 atoms): 2 s on 4 vCPUs (AMD EPYC).", "phonopy, phonon dispersion from given force constants (9 atoms): 2 s on 4 vCPUs (AMD EPYC).", "Together these used 18 vCPU-hours."]}}